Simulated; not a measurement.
{"formula": "Ba5Sb4", "space_group": "Cmce", "property": "vacancy", "of": {"defect": "Sb vacancy", "site": ["Sb", "8f", 0, 0.1129, 0.6127], "charge": 0}, "method": {"name": "r²SCAN+rVV10 supercell, relaxed in a fixed cell", "program": "dft", "known_error": "In 25 pure metals the vacancy's energy was 0.3 eV from the measured one on average and up to 1.1 eV off, and five vacancies other than O's in compounds with a gap were 0.2 to 1.1 eV too low; no alloy or metallic compound was checked, and of magnetic compounds only two oxides, whose O vacancies were 0.3 and 0.9 eV too high."}, "notes": ["It is in a supercell of 72 atoms that repeats every 12.8 Å.", "In the compound the chemical potential of Sb is at most its element's, and wherever it is lower, the vacancy costs less by as much.", "Only the neutral defect was calculated, though in a crystal with a gap a charged one may cost less.", "An element's sites are numbered in the order in which the structure lists them.", "The values leave out spin–orbit coupling."], "caution": "The crystal's structure or ground state is in some doubt; see the notes after the results.", "structure": {"cell": {"a": 17.788, "b": 9.055, "c": 9.102}, "sites": [["Ba", "4a", 0, 0, 0], ["Ba", "16g", 0.1462, 0.1697, 0.3342], ["Sb", "8d", 0.1987, 0, 0], ["Sb", "8f", 0, 0.1129, 0.6127]], "relaxed_in": "r²SCAN+rVV10", "starting_structure": "a measured one from the Crystallography Open Database"}, "values": {"formation_energy_with_its_atom_put_in_its_element_eV": 2.21, "the_same_with_no_atom_moved_eV": 2.63, "element_as": "rhombohedral Sb (space group R-3m)", "change_of_net_moment_muB": null}, "ground_state": {"method": "r²SCAN+rVV10", "program": "dft", "energy_above_hull_meV_per_atom": 0, "magnetic_order": "none"}, "notes_on_the_results": {"notes": ["Of the sites that DFT relaxed, the cheapest is Sb2.", "Relaxing moves the nearest atom, Sb, by 0.37 Å inwards.", "It has no moment in this cell, where both spins share an odd number of electrons equally, though a lone vacancy would have at least one unpaired. The crystal's gap in r²SCAN+rVV10 is 0.45 eV, and the vacancy leaves 1.0 electrons in it, about 0.3 eV above the valence band.", "A learned potential (PET-OMat) gave DFT its first guesses, and found no other low minimum by pushing the atoms around this vacancy. From the undistorted crystal, DFT reached the same energy. Also relaxed: Sb1, 0.58 eV higher (its largest move is Sb's 0.38 Å, its shortest new contact is Ba–Sb at 3.38 Å and its highest filled level lies about 0.2 eV above the valence band).", "The remaining notes are on the crystal's structure and ground state.", "In r²SCAN+rVV10, a gap as narrow as this crystal's is often half the real one, or less."]}, "run_times": {"this_property": ["The learned potential PET-OMat, relaxations of a supercell with a vacancy (71 atoms, 2 defect positions): 45 s on 16 vCPUs (AMD EPYC).", "r²SCAN+rVV10 relaxation in a fixed cell, 7 runs (4 k-points): from 97 s (72 atoms, 6 steps) to 4.9 min (71 atoms, 9 steps) on 16 vCPUs (Intel Xeon), summing to 19 min.", "r²SCAN+rVV10 single point, 13 runs: from 14 s (18 atoms, 64 k-points) to 2.1 min (71 atoms, 16 k-points) on 16 vCPUs, summing to 14 min.", "Together these used 8.8 vCPU-hours.", "Its runs, timed or not, include those on the perfect crystal, but not any shared ones behind its element's energy."]}}